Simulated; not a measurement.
{"formula": "HoNiSb2", "space_group": "P4/nmm", "property": "Mössbauer parameters", "of": {"nucleus": "121Sb"}, "method": {"name": "r²SCAN", "program": "our DFT code", "known_error": "In our tests its isomer shifts missed 16 measured ones by 0.5 mm/s on average, and its quadrupole couplings missed 83 measured ones of various elements, three of them Sb's, by 10% in the median."}, "notes": ["The parameters are for atoms at rest. Velocities are for the γ ray of 37.13 keV. The coupling is eQVzz, for the ground level's tabulated quadrupole moment Q of −543 mb (Stone, IAEA, INDC(NDS)-0833, 2021). A site's number counts its element's sites in the structure's order.", "The isomer shift is against InSb, from the density at the nucleus by a straight line that is fitted to the measured shifts of 16 sites. In our tests that line put InSb itself at +0.47 mm/s, and not at zero. How well it ranks similar crystals hasn't been tested. Any hyperfine field from the 4f moments of Ho is left out.", "Spin–orbit coupling is left out, which can move the gradients at and beside Sb. In our tests it moved some heavy elements' by next to nothing, and Bi's in Bi₂Se₃ by over half.", "The remaining notes are on the crystal's structure and ground state.", "Ho is calculated as trivalent, with its 4f electrons held in the core, so their moment and levels are left out. Its PAW file is pslibrary's, regenerated with an added f projector that was set by agreement with VASP.", "The ground state's values with spin–orbit coupling are our DFT code's without it, plus the changes that VASP finds in r²SCAN, since our DFT code can't add it with our PAW files that hold 4f electrons in the core."], "values": {"sites": {"Sb1": {"isomer_shift_mm_per_s": -1.28, "quadrupole_coupling_mm_per_s": 14.22, "Vzz_1e21_V_per_m2": -32.4, "asymmetry": 0, "Vzz_axis": "along c"}, "Sb2": {"isomer_shift_mm_per_s": 1.62, "quadrupole_coupling_mm_per_s": -2.24, "Vzz_1e21_V_per_m2": 5.1, "asymmetry": 0, "Vzz_axis": "along c"}}, "mean_isomer_shift_mm_per_s": 0.17}, "structure": {"origin_choice": 2, "cell": {"a": 4.326, "c": 9.349}, "sites": [["Ho", "2c", 0.25, 0.25, 0.2379], ["Ni", "2a", 0.75, 0.25, 0], ["Sb", "2b", 0.75, 0.25, 0.5], ["Sb", "2c", 0.25, 0.25, 0.8604]], "relaxed_in": "r²SCAN", "starting_structure": "a calculated one from the Materials Project"}, "ground_state": {"method": "r²SCAN", "program": "our DFT code", "energy_above_hull_meV_per_atom": 66, "magnetic_order_without_4f_moments": "none"}, "notes_on_the_results": {"notes": ["By Löwdin's projections, Sb1's valence shell holds 1.67 s and 3.40 p electrons, of which the p orbital along the axis of Vzz holds 1.37 electrons, and the two across it 1.02 each on average; Sb2's valence shell holds 1.55 s and 3.75 p electrons, of which the p orbital along the axis of Vzz holds 1.23 electrons, and the two across it 1.26 each on average. These counts move charge from anions to cations, so they compare only between sites with like neighbours, and to about 0.03 electron. In our tests such counts followed large changes of a gradient, but not always those of about 10%. In a few test crystals an s electron was worth about −19 mm/s of shift, and a p electron +1."]}, "run_times": {"this_property": ["Our DFT code, r²SCAN single point with electric field gradients (8 atoms, 2,352 k-points): 23 s on 16 vCPUs (AMD EPYC).", "Our DFT code, r²SCAN single point with electric field gradients (8 atoms, 1,152 k-points): 29 s on 4 vCPUs (AMD EPYC).", "Our DFT code, r²SCAN single point (8 atoms, 486 k-points): 22 s on 4 vCPUs (AMD EPYC).", "Together these used 9.5 vCPU-minutes."]}}